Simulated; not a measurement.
{"formula": "KHg2NpBr8", "space_group": "P-1", "property": "magnetic ground state among collinear orders", "method": {"name": "r²SCAN+rVV10", "program": "dft", "known_error": "On compounds of Ce, Yb and the actinides in our tests, it told rightly whether a magnet has a net moment or is an antiferromagnet in 29 of 41, and gave moments to 30 of 43 that have no magnetic order."}, "notes": ["The moments are spins alone, and a site's is that within a sphere whose radius is about 0.4 of its atom's shortest bond.", "The values with spin–orbit coupling rest on a further run, with no atom moved and the spins started along c. All the others leave it out. A small change in an actinide's spin doesn't show that the coupling matters little.", "A partly filled 5f shell has several states in r²SCAN, and a calculation can end in one that is up to 0.1 eV per atom above the lowest, with another gap and another ranking of the magnetic orders.", "The moments on neptunium are the spins alone, without the orbital moment, which opposes the spin and is usually as large or larger. The real moments on neptunium, and their order, may be quite different, or they may vanish.", "r²SCAN puts the filled 5f levels of neptunium too high and the empty ones too low, so the real gap may be much wider than r²SCAN's, as it was by 1.5 to 2 eV in our tests of three dioxides.", "The ground state's two gaps alone don't show whether spin–orbit coupling has inverted the bands.", "With spin–orbit coupling a gap in r²SCAN+rVV10 is usually too narrow, unless the bands are inverted, so it needn't be nearer the real one than the gap without."], "caution": "Some of these results are doubtful; see the notes after them.", "values": {"magnetic_order": "ferromagnetic", "kind_of_order_is_decided_in_this_method": false, "net_moment_μB_per_formula_unit": 4.0, "magnetisation_T": 0.11, "site_moments_μB": {"Np": 3.75}, "with_spin_orbit": {"sizes_of_spin_moments_μB": {"Np": 3.62}, "net_spin_moment_μB_per_formula_unit": 3.88}, "without_it_on_the_same_k_points": {"sizes_of_spin_moments_μB": {"Np": 3.75}, "net_spin_moment_μB_per_formula_unit": 4.0}, "list_of_orders": [{"order": "spins opposed in none of the Np–Np pairs at 6.71 Å, all at 7.05 Å and all at 9.66 Å", "energy_meV_per_magnetic_atom": -0.4}, {"order": "spins opposed in all of the Np–Np pairs at 6.71 Å, none at 7.05 Å and all at 9.66 Å", "energy_meV_per_magnetic_atom": -0.4}, {"order": "spins opposed in all of the Np–Np pairs at 6.71 Å, all at 7.05 Å and all at 9.66 Å", "energy_meV_per_magnetic_atom": -0.2}, {"order": "spins opposed in half of the Np–Np pairs at 6.71 Å, half at 7.05 Å and half at 9.66 Å", "energy_meV_per_magnetic_atom": -0.1}, {"order": "parallel spins", "energy_meV_per_magnetic_atom": 0}]}, "structure": {"cell": {"a": 6.706, "b": 7.055, "c": 9.76, "alpha": 112.1, "beta": 91.21, "gamma": 104.34}, "sites": [["K", "1a", 0, 0, 0], ["Hg", "2i", 0.4763, 0.2327, 0.8012], ["Np", "1b", 0, 0, 0.5], ["Br", "2i", 0.0827, 0.7252, 0.2107], ["Br", "2i", 0.153, 0.8021, 0.6725], ["Br", "2i", 0.422, 0.2799, 0.557], ["Br", "2i", 0.4823, 0.2748, 0.0686]], "relaxed_in": "r²SCAN+rVV10", "starting_structure": "a calculated one from the Alexandria database"}, "ground_state": {"method": "r²SCAN+rVV10", "program": "dft", "energy_above_hull_meV_per_atom": 79}, "notes_on_the_results": {"notes": ["By their coarse meshes of k-points, the list's energies can be several meV off.", "The lowest orders that were compared lie within 1 meV per magnetic atom of each other, so in this method the crystal would order only below about 10 K, if at all, unless other pairs of spins couple more strongly.", "The crystal's relaxation moved far from the starting structure.", "The magnetic order is undecided, since the lowest states are too close to rank with confidence. One of them has opposed spins and no net moment, and the values are for another.", "This is the lowest state found from nine collinear starts. The list's distances and energies, per Np, are from rougher runs with fewer k-points, on the structure relaxed from parallel spins. With the full k-points, and relaxed only where that promised a gain, the best other state lies 0.1 meV per Np higher. The list leaves out further states, from 0.0 up."]}}